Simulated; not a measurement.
{"material": "amorphous SiO₂ on InAs", "family": "amorphous insulators on silicon, germanium and other cubic channels", "design": {"channel": "InAs", "host": "Si", "guest": "Si", "share": 0.4, "nitrogen": 0}, "what": "one periodic stack of amorphous SiO₂ and InAs(001), with two interfaces", "formula": "In48As40O126Si57", "method": "A stack is periodic, with two abrupt interfaces on InAs(001), and has no native oxide, interlayer, hydrogen or fixed charge. Both of the channel's faces end in In. The insulator has just enough extra anions to take the electrons of the faces' cut bonds. The insulator was melted and quenched between the faces by the learned potential PET-MAD, with every mass set to 25 u, under restraints that keep the channel whole, its back bonds free of anions, the anions apart and the film unpolarised. Then r²SCAN relaxed it for up to about eight steps at one k-point, with the channel's inner planes held, and lined up the two sides by the potentials at their atoms. The insulator's edges are medians over 6 cells of the glass alone, which PET-MAD quenched and r²SCAN relaxed. They are from PBE0 with 1/ε∞ of exact exchange, in one snapshot of PET-MAD's zero-point and 300 K vibrations. The channel's edges are HSE06's at r²SCAN's lattice, with the valence edge raised as spin–orbit coupling raises r²SCAN's. The code is our DFT code, but for the channel's lattice and spin–orbit shift and the glass's ε∞, which are VASP's.", "check_against_measurements": {"summary": "This method failed its check, against internal photoemission from one group on 12 channels and photoemission from seven groups on silicon. Between channels, a change in the insulator's conduction edge over the channel's valence edge was 0.68 eV off (root mean square), where 0.5 was allowed and predicting no change gives 0.70. A change of insulator was 0.69 eV off for electrons, against 0.64, and 0.87 for holes, against 0.92. Without silica, both were about twice as far off as predicting no change. Against internal photoemission, the conduction edges of insulators other than silica lay 0.5 eV too low on silicon, on average, and 0.5 eV too high on germanium. Barriers for holes were 0.7 eV too high on average, and Al₂O₃'s and HfO₂'s on silicon 0.9 to 2.3 eV too high. Nine of the alloy channels weren't compared, SiGe among them. The channel's gap, which the barrier for electrons subtracts, is unchecked, as are the density, the permittivity and the bonds.", "properties": {}}, "caveats": ["The potential feels no long-range field, and it sets where the ions near the interface end up, and so the interface's dipole. Melting eight pairs again in r²SCAN moved their mean barriers by up to 0.7 eV, and the standard errors leave that out.", "A stack has a gap if r²SCAN gives it over 0.3 eV at its one k-point. The others are averaged in, and the mean is unsound if they are the majority.", "By our own rule, a cell is partly crystallised if its cations' strongest Bragg peak is over half a perfect crystal's. Glassy ones have 0.15 to 0.4 of it, and some lie between.", "The hybrid's gaps of these glasses can miss those of real films by about 2 eV either way. Silica's is 9.9 eV against a measured 8.9 (Afanas'ev and Stesmans, 2000)."], "this_stack": {"electron_barrier_ev": 5.113, "hole_barrier_ev": 4.481, "r2scan_gap_at_one_k_point_ev": 1.171}, "mean_of_all_stacks": {"electron_barrier_ev": 5.046, "hole_barrier_ev": 4.548, "percent_with_a_gap": 100.0}, "partly_crystallised": false, "strongest_bragg_peak_of_the_cations": 0.178, "mean_atom_of_the_channel_faces": {"bonds_to_insulator_anions": 2.312, "bonds_to_insulator_cations": 0.125, "bonds_along_the_face": 0.0, "share_with_under_four_bonds": 0.0}, "largest_force_left_ev_angstrom": 0.08, "quench_ps": 13.8, "structure_from_learned_potential": {"lattice_angstrom": [[12.219, 0.0, 0.0], [0.0, 12.219, 0.0], [0.0, 0.0, 34.779]], "sites_fractional": [["In", 0.0529, 0.0243, 0.4386], ["In", 0.2709, 0.2725, 0.4219], ["In", 0.0285, 0.4914, 0.4434], ["In", 0.2224, 0.7554, 0.4351], ["In", 0.4759, 0.987, 0.4472], ["In", 0.76, 0.3078, 0.4465], ["In", 0.4847, 0.4521, 0.4335], ["In", 0.734, 0.7418, 0.4295], ["As", 0.1254, 0.389, 0.3867], ["As", 0.385, 0.1154, 0.3933], ["As", 0.1195, 0.8808, 0.3869], ["As", 0.3736, 0.625, 0.4006], ["As", 0.6319, 0.369, 0.3876], ["As", 0.8766, 0.1347, 0.4048], ["As", 0.6095, 0.8851, 0.3962], ["As", 0.8872, 0.623, 0.397], ["In", 0.9932, 0.2466, 0.3522], ["In", 0.2556, 0.0032, 0.3484], ["In", 0.9931, 0.7454, 0.349], ["In", 0.26, 0.514, 0.3496], ["In", 0.5011, 0.2443, 0.3487], ["In", 0.752, 0.0083, 0.3552], ["In", 0.4948, 0.7493, 0.3529], ["In", 0.7582, 0.508, 0.3506], ["As", 0.125, 0.125, 0.3074], ["As", 0.375, 0.375, 0.3074], ["As", 0.125, 0.625, 0.3074], ["As", 0.375, 0.875, 0.3074], ["As", 0.625, 0.125, 0.3074], ["As", 0.875, 0.375, 0.3074], ["As", 0.625, 0.625, 0.3074], ["As", 0.875, 0.875, 0.3074], ["In", 0.0, 0.0, 0.2635], ["In", 0.25, 0.25, 0.2635], ["In", 0.0, 0.5, 0.2635], ["In", 0.25, 0.75, 0.2635], ["In", 0.5, 0.0, 0.2635], ["In", 0.75, 0.25, 0.2635], ["In", 0.5, 0.5, 0.2635], ["In", 0.75, 0.75, 0.2635], ["As", 0.125, 0.375, 0.2196], ["As", 0.375, 0.125, 0.2196], ["As", 0.125, 0.875, 0.2196], ["As", 0.375, 0.625, 0.2196], ["As", 0.625, 0.375, 0.2196], ["As", 0.875, 0.125, 0.2196], ["As", 0.625, 0.875, 0.2196], ["As", 0.875, 0.625, 0.2196], ["In", 0.0, 0.25, 0.1757], ["In", 0.25, 0.0, 0.1757], ["In", 0.0, 0.75, 0.1757], ["In", 0.25, 0.5, 0.1757], ["In", 0.5, 0.25, 0.1757], ["In", 0.75, 0.0, 0.1757], ["In", 0.5, 0.75, 0.1757], ["In", 0.75, 0.5, 0.1757], ["As", 0.125, 0.125, 0.1317], ["As", 0.375, 0.375, 0.1317], ["As", 0.125, 0.625, 0.1317], ["As", 0.375, 0.875, 0.1317], ["As", 0.625, 0.125, 0.1317], ["As", 0.875, 0.375, 0.1317], ["As", 0.625, 0.625, 0.1317], ["As", 0.875, 0.875, 0.1317], ["In", 0.0031, 0.0006, 0.0884], ["In", 0.2523, 0.2478, 0.0843], ["In", 0.0076, 0.4907, 0.0887], ["In", 0.2489, 0.7527, 0.0898], ["In", 0.492, 0.0069, 0.0886], ["In", 0.7407, 0.259, 0.0905], ["In", 0.5007, 0.5, 0.0875], ["In", 0.7535, 0.7478, 0.0891], ["As", 0.1243, 0.3738, 0.0385], ["As", 0.3893, 0.1324, 0.037], ["As", 0.1438, 0.8879, 0.0451], ["As", 0.3795, 0.6353, 0.0476], ["As", 0.6209, 0.3703, 0.0404], ["As", 0.8751, 0.1409, 0.0515], ["As", 0.6268, 0.882, 0.0516], ["As", 0.8893, 0.6255, 0.049], ["In", 0.974, 0.2604, 0.998], ["In", 0.2771, 0.996, 0.9933], ["In", 0.0084, 0.7659, 0.0083], ["In", 0.2627, 0.508, 0.0035], ["In", 0.5346, 0.2325, 0.9871], ["In", 0.7444, 0.019, 0.0128], ["In", 0.5076, 0.7622, 0.0066], ["In", 0.7678, 0.496, 0.0095], ["O", 0.9592, 0.0158, 0.8358], ["Si", 0.0313, 0.6909, 0.5077], ["O", 0.9681, 0.6939, 0.8568], ["O", 0.5647, 0.8121, 0.684], ["O", 0.8425, 0.6319, 0.8015], ["O", 0.7975, 0.2139, 0.5052], ["Si", 0.5319, 0.1353, 0.6151], ["O", 0.5597, 0.0836, 0.5727], ["O", 0.7464, 0.957, 0.9561], ["O", 0.6216, 0.1513, 0.7669], ["Si", 0.3004, 0.4783, 0.6777], ["O", 0.4954, 0.7694, 0.8064], ["O", 0.8529, 0.8342, 0.9995], ["Si", 0.822, 0.2802, 0.5483], ["Si", 0.4523, 0.8526, 0.7049], ["Si", 0.5945, 0.3251, 0.5729], ["O", 0.4231, 0.966, 0.8171], ["O", 0.3829, 0.7446, 0.7137], ["Si", 0.9573, 0.3162, 0.7708], ["Si", 0.3932, 0.6974, 0.8222], ["O", 0.4403, 0.893, 0.9746], ["O", 0.9963, 0.5988, 0.7213], ["Si", 0.2945, 0.8424, 0.8829], ["Si", 0.1671, 0.6752, 0.9344], ["O", 0.3446, 0.8744, 0.465], ["Si", 0.5074, 0.1422, 0.5336], ["Si", 0.1869, 0.7965, 0.5683], ["O", 0.0689, 0.331, 0.8923], ["Si", 0.8307, 0.8597, 0.5109], ["Si", 0.6572, 0.0599, 0.7987], ["O", 0.5773, 0.4557, 0.5732], ["O", 0.1737, 0.4502, 0.6897], ["O", 0.1924, 0.6836, 0.7326], ["Si", 0.0755, 0.3653, 0.8454], ["Si", 0.0164, 0.5825, 0.8762], ["Si", 0.8507, 0.4545, 0.9305], ["O", 0.9313, 0.0073, 0.7548], ["O", 0.2759, 0.047, 0.503], ["O", 0.6899, 0.4893, 0.7972], ["O", 0.7436, 0.2728, 0.6702], ["O", 0.4203, 0.8581, 0.8991], ["O", 0.8569, 0.6255, 0.6653], ["Si", 0.2536, 0.9194, 0.496], ["Si", 0.8896, 0.1095, 0.7279], ["O", 0.2463, 0.9663, 0.8771], ["O", 0.2634, 0.3156, 0.7386], ["O", 0.1014, 0.6588, 0.4684], ["O", 0.3463, 0.641, 0.7833], ["Si", 0.6282, 0.3973, 0.822], ["Si", 0.894, 0.9734, 0.7984], ["O", 0.8262, 0.0972, 0.637], ["O", 0.2819, 0.3759, 0.9184], ["O", 0.3516, 0.5392, 0.7154], ["Si", 0.9472, 0.1477, 0.6451], ["Si", 0.2024, 0.3042, 0.892], ["Si", 0.336, 0.0505, 0.6619], ["O", 0.2164, 0.1771, 0.9039], ["O", 0.759, 0.8502, 0.4734], ["O", 0.9561, 0.9071, 0.9414], ["Si", 0.7607, 0.2609, 0.8784], ["O", 0.4586, 0.4992, 0.9193], ["O", 0.3671, 0.3602, 0.4567], ["O", 0.7914, 0.3704, 0.9027], ["O", 0.7073, 0.3024, 0.8383], ["Si", 0.6936, 0.0615, 0.9259], ["O", 0.1817, 0.2307, 0.5225], ["O", 0.3094, 0.5527, 0.6397], ["O", 0.0471, 0.6883, 0.7874], ["O", 0.748, 0.5602, 0.5135], ["Si", 0.5155, 0.2324, 0.7698], ["Si", 0.8914, 0.1166, 0.5185], ["O", 0.6221, 0.6769, 0.976], ["O", 0.1496, 0.1712, 0.4491], ["Si", 0.0981, 0.2348, 0.4865], ["O", 0.6352, 0.6147, 0.4489], ["O", 0.0582, 0.6981, 0.959], ["O", 0.7237, 0.293, 0.5776], ["Si", 0.3526, 0.2693, 0.7076], ["O", 0.2088, 0.3382, 0.846], ["O", 0.266, 0.8535, 0.5364], ["O", 0.9331, 0.5325, 0.9081], ["O", 0.8858, 0.3973, 0.9717], ["Si", 0.8627, 0.4938, 0.5088], ["O", 0.4119, 0.096, 0.6276], ["Si", 0.159, 0.3967, 0.7327], ["O", 0.9713, 0.1298, 0.6913], ["Si", 0.5216, 0.5527, 0.8833], ["O", 0.6616, 0.1235, 0.9721], ["O", 0.0595, 0.3558, 0.48], ["Si", 0.2965, 0.077, 0.8955], ["Si", 0.5787, 0.739, 0.6455], ["O", 0.4041, 0.5851, 0.5724], ["Si", 0.4614, 0.944, 0.9316], ["O", 0.5757, 0.9956, 0.9183], ["O", 0.2223, 0.7858, 0.9159], ["O", 0.9644, 0.576, 0.5138], ["O", 0.5232, 0.0712, 0.4956], ["O", 0.4552, 0.7125, 0.6308], ["Si", 0.501, 0.8914, 0.7898], ["O", 0.6451, 0.6228, 0.6503], ["O", 0.1318, 0.6036, 0.8966], ["O", 0.2595, 0.7274, 0.5986], ["O", 0.7682, 0.0885, 0.7088], ["O", 0.5342, 0.2683, 0.6092], ["Si", 0.7663, 0.5856, 0.6344], ["O", 0.6152, 0.1031, 0.65], ["O", 0.1202, 0.8917, 0.5916], ["O", 0.5618, 0.2652, 0.5327], ["Si", 0.024, 0.0253, 0.944], ["O", 0.1455, 0.4975, 0.7636], ["O", 0.2581, 0.613, 0.9591], ["O", 0.3912, 0.9421, 0.6791], ["O", 0.7972, 0.0199, 0.8941], ["O", 0.9047, 0.1797, 0.5599], ["Si", 0.3568, 0.645, 0.6107], ["Si", 0.9378, 0.7178, 0.8118], ["Si", 0.4524, 0.0903, 0.8296], ["O", 0.5981, 0.6743, 0.5619], ["O", 0.8947, 0.8405, 0.8021], ["O", 0.0341, 0.4909, 0.8427], ["Si", 0.9069, 0.0735, 0.874], ["O", 0.2199, 0.0102, 0.6453], ["O", 0.9342, 0.2804, 0.6366], ["O", 0.1346, 0.9025, 0.4764], ["O", 0.0017, 0.1358, 0.4936], ["O", 0.0498, 0.3259, 0.7378], ["Si", 0.8383, 0.3575, 0.6559], ["O", 0.525, 0.5542, 0.5086], ["Si", 0.2613, 0.1348, 0.5375], ["O", 0.7849, 0.5657, 0.7334], ["O", 0.8651, 0.4423, 0.4654], ["Si", 0.6913, 0.6599, 0.9376], ["O", 0.8614, 0.9906, 0.518], ["O", 0.7884, 0.6496, 0.5944], ["Si", 0.7026, 0.741, 0.5782], ["O", 0.466, 0.9097, 0.7459], ["O", 0.7571, 0.5418, 0.9485], ["O", 0.5752, 0.4546, 0.859], ["O", 0.3007, 0.7727, 0.8433], ["O", 0.617, 0.6356, 0.8999], ["O", 0.6507, 0.8087, 0.6144], ["O", 0.4716, 0.2593, 0.7274], ["O", 0.3897, 0.1258, 0.8676], ["O", 0.7813, 0.4535, 0.6295], ["O", 0.8933, 0.4257, 0.6909], ["O", 0.3171, 0.1492, 0.6923], ["Si", 0.6419, 0.5372, 0.4857], ["O", 0.148, 0.0059, 0.957], ["O", 0.9433, 0.7898, 0.5055], ["Si", 0.8376, 0.859, 0.9539], ["O", 0.3826, 0.1742, 0.5462], ["O", 0.8725, 0.2002, 0.8664], ["O", 0.9602, 0.1132, 0.971], ["O", 0.8744, 0.3979, 0.5406], ["O", 0.5847, 0.095, 0.8363], ["O", 0.4209, 0.1696, 0.7941], ["O", 0.3648, 0.0416, 0.935], ["O", 0.6847, 0.1846, 0.905], ["O", 0.4782, 0.2837, 0.9355], ["O", 0.883, 0.2153, 0.7564], ["O", 0.4387, 0.6154, 0.8546], ["O", 0.7848, 0.0483, 0.8047], ["O", 0.2048, 0.0811, 0.5744], ["O", 0.6252, 0.9339, 0.7899], ["O", 0.1066, 0.7141, 0.5451], ["Si", 0.0931, 0.617, 0.7521], ["Si", 0.1434, 0.0152, 0.6078], ["Si", 0.8851, 0.5541, 0.703], ["O", 0.7645, 0.8206, 0.549], ["O", 0.0348, 0.0823, 0.6196], ["Si", 0.4024, 0.3913, 0.9389], ["Si", 0.5246, 0.5665, 0.5548], ["O", 0.784, 0.7549, 0.9306], ["O", 0.5418, 0.3437, 0.7928], ["O", 0.0171, 0.2951, 0.8121], ["O", 0.6364, 0.4089, 0.4738], ["Si", 0.8012, 0.5276, 0.7776], ["O", 0.0143, 0.0719, 0.9008], ["Si", 0.3203, 0.6519, 0.7375], ["O", 0.8874, 0.427, 0.7768], ["O", 0.3612, 0.3603, 0.6732], ["O", 0.3853, 0.408, 0.9846], ["Si", 0.7327, 0.1391, 0.6669]]}, "structure_after_r2scan": {"lattice_angstrom": [[12.219, 0.0, 0.0], [0.0, 12.219, 0.0], [0.0, 0.0, 34.779]], "sites_fractional": [["In", 0.0544, 0.0229, 0.4391], ["In", 0.27, 0.2732, 0.4224], ["In", 0.0298, 0.4905, 0.4445], ["In", 0.2226, 0.7554, 0.4357], ["In", 0.4751, 0.9847, 0.4494], ["In", 0.7604, 0.3038, 0.4465], ["In", 0.4897, 0.4525, 0.4311], ["In", 0.7289, 0.7388, 0.4307], ["As", 0.124, 0.3892, 0.3868], ["As", 0.3846, 0.1144, 0.395], ["As", 0.1202, 0.8803, 0.3872], ["As", 0.3734, 0.6258, 0.4012], ["As", 0.6361, 0.3644, 0.3865], ["As", 0.8771, 0.1323, 0.4059], ["As", 0.6075, 0.8845, 0.3969], ["As", 0.8864, 0.6227, 0.399], ["In", 0.9928, 0.2455, 0.3529], ["In", 0.2562, 0.0036, 0.3491], ["In", 0.9921, 0.7443, 0.3498], ["In", 0.2598, 0.5141, 0.35], ["In", 0.4987, 0.242, 0.3491], ["In", 0.7521, 0.0068, 0.3558], ["In", 0.4938, 0.7484, 0.3531], ["In", 0.7592, 0.5088, 0.3513], ["As", 0.125, 0.125, 0.3074], ["As", 0.375, 0.375, 0.3074], ["As", 0.125, 0.625, 0.3074], ["As", 0.375, 0.875, 0.3074], ["As", 0.625, 0.125, 0.3074], ["As", 0.875, 0.375, 0.3074], ["As", 0.625, 0.625, 0.3074], ["As", 0.875, 0.875, 0.3074], ["In", 0.0, 0.0, 0.2635], ["In", 0.25, 0.25, 0.2635], ["In", 0.0, 0.5, 0.2635], ["In", 0.25, 0.75, 0.2635], ["In", 0.5, 0.0, 0.2635], ["In", 0.75, 0.25, 0.2635], ["In", 0.5, 0.5, 0.2635], ["In", 0.75, 0.75, 0.2635], ["As", 0.125, 0.375, 0.2196], ["As", 0.375, 0.125, 0.2196], ["As", 0.125, 0.875, 0.2196], ["As", 0.375, 0.625, 0.2196], ["As", 0.625, 0.375, 0.2196], ["As", 0.875, 0.125, 0.2196], ["As", 0.625, 0.875, 0.2196], ["As", 0.875, 0.625, 0.2196], ["In", 0.0, 0.25, 0.1757], ["In", 0.25, 0.0, 0.1757], ["In", 0.0, 0.75, 0.1757], ["In", 0.25, 0.5, 0.1757], ["In", 0.5, 0.25, 0.1757], ["In", 0.75, 0.0, 0.1757], ["In", 0.5, 0.75, 0.1757], ["In", 0.75, 0.5, 0.1757], ["As", 0.125, 0.125, 0.1317], ["As", 0.375, 0.375, 0.1317], ["As", 0.125, 0.625, 0.1317], ["As", 0.375, 0.875, 0.1317], ["As", 0.625, 0.125, 0.1317], ["As", 0.875, 0.375, 0.1317], ["As", 0.625, 0.625, 0.1317], ["As", 0.875, 0.875, 0.1317], ["In", 0.0042, 0.9994, 0.0881], ["In", 0.2528, 0.2475, 0.0838], ["In", 0.0089, 0.4887, 0.0885], ["In", 0.2493, 0.7522, 0.0896], ["In", 0.4927, 0.0062, 0.0879], ["In", 0.7404, 0.2591, 0.0899], ["In", 0.5019, 0.4984, 0.0872], ["In", 0.7532, 0.7474, 0.089], ["As", 0.1231, 0.3706, 0.0376], ["As", 0.388, 0.1301, 0.0362], ["As", 0.1427, 0.885, 0.0442], ["As", 0.3797, 0.6336, 0.0473], ["As", 0.6193, 0.3681, 0.0393], ["As", 0.8748, 0.1386, 0.0515], ["As", 0.6255, 0.879, 0.0505], ["As", 0.8882, 0.6231, 0.0489], ["In", 0.9714, 0.2556, 0.9973], ["In", 0.2775, 0.9895, 0.9928], ["In", 0.0068, 0.7607, 0.0078], ["In", 0.2624, 0.5061, 0.0035], ["In", 0.5332, 0.2275, 0.9862], ["In", 0.7463, 0.0147, 0.0122], ["In", 0.5057, 0.7594, 0.0055], ["In", 0.7674, 0.4936, 0.0094], ["O", 0.9578, 0.0143, 0.8361], ["Si", 0.0297, 0.6888, 0.5079], ["O", 0.9688, 0.6914, 0.8577], ["O", 0.5615, 0.8068, 0.6848], ["O", 0.8421, 0.6277, 0.8028], ["O", 0.7967, 0.2094, 0.5059], ["Si", 0.5303, 0.1336, 0.6171], ["O", 0.5575, 0.0821, 0.5747], ["O", 0.7457, 0.953, 0.9553], ["O", 0.6196, 0.1473, 0.7667], ["Si", 0.2967, 0.4742, 0.678], ["O", 0.4923, 0.7655, 0.8065], ["O", 0.852, 0.8308, 0.9986], ["Si", 0.8213, 0.2761, 0.5489], ["Si", 0.4494, 0.8487, 0.7055], ["Si", 0.5944, 0.323, 0.5747], ["O", 0.4202, 0.9629, 0.8171], ["O", 0.379, 0.7412, 0.7141], ["Si", 0.9556, 0.3122, 0.772], ["Si", 0.3903, 0.6936, 0.8224], ["O", 0.4386, 0.8918, 0.9739], ["O", 0.9932, 0.5936, 0.7225], ["Si", 0.2922, 0.84, 0.8828], ["Si", 0.1675, 0.6718, 0.9343], ["O", 0.3413, 0.8735, 0.4657], ["Si", 0.5051, 0.1411, 0.5358], ["Si", 0.1842, 0.7933, 0.5691], ["O", 0.0681, 0.3297, 0.8929], ["Si", 0.8282, 0.856, 0.5119], ["Si", 0.6545, 0.0566, 0.799], ["O", 0.578, 0.4537, 0.5747], ["O", 0.1702, 0.4465, 0.6905], ["O", 0.1888, 0.6788, 0.7326], ["Si", 0.0752, 0.3631, 0.8461], ["Si", 0.0171, 0.5794, 0.8766], ["Si", 0.8489, 0.4526, 0.9303], ["O", 0.9302, 0.0028, 0.7558], ["O", 0.2762, 0.0455, 0.5044], ["O", 0.6878, 0.486, 0.7985], ["O", 0.7417, 0.2677, 0.6717], ["O", 0.4184, 0.8568, 0.8985], ["O", 0.8532, 0.6205, 0.6667], ["Si", 0.2514, 0.9185, 0.4973], ["Si", 0.8882, 0.1049, 0.7292], ["O", 0.2437, 0.9639, 0.8768], ["O", 0.2617, 0.3131, 0.7394], ["O", 0.1008, 0.6596, 0.4688], ["O", 0.3426, 0.6371, 0.7835], ["Si", 0.6254, 0.3927, 0.8225], ["Si", 0.8917, 0.9697, 0.7993], ["O", 0.8235, 0.0925, 0.6382], ["O", 0.2802, 0.3733, 0.9194], ["O", 0.3487, 0.5358, 0.7154], ["Si", 0.9445, 0.143, 0.6463], ["Si", 0.2014, 0.3021, 0.8926], ["Si", 0.3337, 0.0476, 0.6631], ["O", 0.2141, 0.1747, 0.9043], ["O", 0.7537, 0.8464, 0.4749], ["O", 0.9559, 0.902, 0.9404], ["Si", 0.7591, 0.2587, 0.8786], ["O", 0.4564, 0.4979, 0.9196], ["O", 0.3678, 0.3674, 0.4547], ["O", 0.7888, 0.3693, 0.9024], ["O", 0.7057, 0.2982, 0.8384], ["Si", 0.6929, 0.0585, 0.9257], ["O", 0.1813, 0.2291, 0.5234], ["O", 0.3057, 0.5479, 0.6398], ["O", 0.0455, 0.6855, 0.788], ["O", 0.7479, 0.5557, 0.5131], ["Si", 0.514, 0.229, 0.7696], ["Si", 0.8911, 0.1131, 0.5193], ["O", 0.6201, 0.6757, 0.9747], ["O", 0.1497, 0.1702, 0.4498], ["Si", 0.0979, 0.2327, 0.4874], ["O", 0.632, 0.6065, 0.4488], ["O", 0.0576, 0.6925, 0.9586], ["O", 0.7238, 0.29, 0.5784], ["Si", 0.3503, 0.2662, 0.7083], ["O", 0.2083, 0.3362, 0.8466], ["O", 0.2632, 0.8504, 0.5372], ["O", 0.9326, 0.5297, 0.9081], ["O", 0.8844, 0.3949, 0.9713], ["Si", 0.8625, 0.4894, 0.5085], ["O", 0.4097, 0.0952, 0.6292], ["Si", 0.1564, 0.3931, 0.7336], ["O", 0.9692, 0.125, 0.6924], ["Si", 0.5193, 0.5488, 0.8832], ["O", 0.6627, 0.12, 0.9717], ["O", 0.0608, 0.354, 0.4802], ["Si", 0.2938, 0.075, 0.8951], ["Si", 0.5757, 0.7337, 0.6464], ["O", 0.4034, 0.5816, 0.5728], ["Si", 0.4602, 0.9427, 0.9309], ["O", 0.5748, 0.9929, 0.9176], ["O", 0.2208, 0.7832, 0.9159], ["O", 0.9641, 0.5723, 0.5131], ["O", 0.5207, 0.0704, 0.4976], ["O", 0.4524, 0.7075, 0.6314], ["Si", 0.4986, 0.8877, 0.7903], ["O", 0.6416, 0.6172, 0.651], ["O", 0.1331, 0.5986, 0.8968], ["O", 0.2573, 0.723, 0.5988], ["O", 0.7668, 0.0829, 0.7102], ["O", 0.5353, 0.2666, 0.6113], ["Si", 0.7633, 0.5802, 0.6357], ["O", 0.6128, 0.0991, 0.6519], ["O", 0.1179, 0.8884, 0.5925], ["O", 0.5597, 0.2638, 0.5347], ["Si", 0.0244, 0.0196, 0.9437], ["O", 0.1431, 0.4936, 0.7645], ["O", 0.2599, 0.6129, 0.9594], ["O", 0.3892, 0.9384, 0.6796], ["O", 0.7966, 0.0179, 0.8939], ["O", 0.9039, 0.176, 0.5608], ["Si", 0.3544, 0.6403, 0.6111], ["Si", 0.9368, 0.7145, 0.8129], ["Si", 0.4486, 0.0878, 0.829], ["O", 0.5977, 0.6712, 0.562], ["O", 0.8927, 0.8369, 0.8033], ["O", 0.0336, 0.4885, 0.8428], ["Si", 0.9062, 0.0724, 0.8744], ["O", 0.2179, 0.0082, 0.6461], ["O", 0.9315, 0.2758, 0.6379], ["O", 0.1326, 0.9041, 0.4776], ["O", 0.0015, 0.1345, 0.4946], ["O", 0.0477, 0.322, 0.7388], ["Si", 0.8357, 0.3528, 0.6573], ["O", 0.5251, 0.5476, 0.5095], ["Si", 0.2596, 0.1329, 0.539], ["O", 0.782, 0.5615, 0.7349], ["O", 0.8655, 0.4379, 0.4651], ["Si", 0.6899, 0.657, 0.9365], ["O", 0.8609, 0.987, 0.5182], ["O", 0.7862, 0.644, 0.5956], ["Si", 0.7018, 0.7366, 0.5793], ["O", 0.4638, 0.9059, 0.7464], ["O", 0.7558, 0.54, 0.948], ["O", 0.571, 0.4489, 0.8594], ["O", 0.298, 0.7695, 0.8433], ["O", 0.6164, 0.6312, 0.8987], ["O", 0.6484, 0.8035, 0.6154], ["O", 0.4705, 0.2576, 0.7272], ["O", 0.3843, 0.125, 0.8664], ["O", 0.7786, 0.4482, 0.6308], ["O", 0.8903, 0.421, 0.6923], ["O", 0.3145, 0.1454, 0.6938], ["Si", 0.6409, 0.5302, 0.4863], ["O", 0.1489, 0.9998, 0.956], ["O", 0.9404, 0.7862, 0.5055], ["Si", 0.8368, 0.8551, 0.9531], ["O", 0.3803, 0.1732, 0.5483], ["O", 0.8721, 0.1991, 0.867], ["O", 0.9613, 0.1043, 0.9721], ["O", 0.874, 0.3934, 0.5402], ["O", 0.5807, 0.0931, 0.8361], ["O", 0.4181, 0.1657, 0.793], ["O", 0.3645, 0.0408, 0.934], ["O", 0.6833, 0.1818, 0.9049], ["O", 0.4784, 0.2828, 0.9349], ["O", 0.8818, 0.211, 0.7575], ["O", 0.4362, 0.6113, 0.8546], ["O", 0.7822, 0.0443, 0.8051], ["O", 0.201, 0.0783, 0.5752], ["O", 0.6226, 0.9304, 0.7905], ["O", 0.1035, 0.7115, 0.5457], ["Si", 0.0905, 0.6129, 0.7529], ["Si", 0.1408, 0.0117, 0.6089], ["Si", 0.8816, 0.5494, 0.7044], ["O", 0.7645, 0.8166, 0.5503], ["O", 0.0317, 0.0779, 0.6206], ["Si", 0.4016, 0.3894, 0.9392], ["Si", 0.5244, 0.5629, 0.5556], ["O", 0.7828, 0.7516, 0.9296], ["O", 0.5399, 0.3396, 0.7929], ["O", 0.0165, 0.2917, 0.8131], ["O", 0.6375, 0.4026, 0.474], ["Si", 0.7994, 0.5235, 0.7791], ["O", 0.0135, 0.0705, 0.9012], ["Si", 0.317, 0.6482, 0.7378], ["O", 0.8852, 0.4226, 0.7779], ["O", 0.3564, 0.3558, 0.6734], ["O", 0.3849, 0.4053, 0.9849], ["Si", 0.7308, 0.134, 0.6686]]}, "definitions": "The barrier for holes is the channel's valence edge less the insulator's, and that for electrons is the insulator's conduction edge less the channel's. By our own rule, the glass's valence edge passes over one filled level for every 20 anions, which in oxides usually puts it 0.2 to 0.7 eV under the highest, and with nitrogen can put it further. Its conduction edge passes over up to as many empty levels that are spread over fewer than ten atoms.", "run_times": ["r²SCAN and HSE06 on the channel's crystal in our DFT code (8 atoms): 52 s on 16 vCPUs (AMD EPYC).", "melt, quench and vibrations of the glass with PET-MAD, 6 runs (117 atoms): 2,438 to 2,602 s each on 4 vCPUs (AMD EPYC).", "r²SCAN relaxation of the glass in our DFT code, 6 runs (117 atoms): 114 to 294 s each on 16 vCPUs (AMD EPYC, Intel Xeon).", "levels of the glass in our DFT code, once with HSE06 and twice with dielectric-dependent PBE0, 6 runs (117 atoms): 205 to 374 s each on 16 vCPUs (AMD EPYC, Intel Xeon).", "melt and quench of the insulator on the channel with PET-MAD, 10 runs (271 atoms): 592 to 1,949 s each on 16 vCPUs (AMD EPYC, Intel Xeon).", "r²SCAN relaxation of the stack in our DFT code, 10 runs (271 atoms): 234 to 738 s each on 16 vCPUs (AMD EPYC, Intel Xeon)."]}